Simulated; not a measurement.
{"property": "how strain changes a hop's barrier", "host": "fluorite-type CaF2", "formula": "CaF2", "defect": "an interstitial Mg", "symbol": "Mg_i", "method": "Plane-wave PAW DFT, in a supercell of 120 sites with one k-point away from Γ, Gaussian smearing of 0.01 eV and no symmetry, at 0 K and without vibrations, dispersion or spin–orbit coupling. The starts are the lowest form and the highest saddle of the lowest path for long-range travel that a search with elastic bands had found in r²SCAN, without strain and with an older build. r²SCAN relaxed the atoms to 0.005 eV/Å without strain, and to 0.01 at each strain of the series. The saddle, to twice those forces, came from a minimum-mode search that tested its curvature and order once but not its ends, and was mostly followed by relaxations across that mode and our own Newton steps along it. HSE06 and PBEsol each moved the atoms again, without strain. Each method has its own lattice and elastic constants, and its cutoff's middle is 570 eV in r²SCAN, 510 eV in HSE06 and 510 eV in PBEsol. Each relaxed cell was searched for lower electronic states. A strained one starts from the unstrained structure and magnetic order, so another form may come lower under strain. Dipoles come from the stress less the perfect supercell's, averaged over the defect's own symmetry. Charged formation energies have Kumagai and Oba's correction, with r²SCAN's static permittivity and its slope in the strain. Their dipoles take the band edge's own slope, in place of the program's estimated offset. A barrier is a plain difference of energies.", "known_error": "This kind missed its check against measurements. The main methods missed five measured migration volumes, all small, by 93% of their mean size on average. Only one was in a host with a gap, germanium, where r²SCAN has the right sign but over twice the size. No saddle's anisotropy was checked. A migration volume can depend on the supercell's size, mostly in oxides and Ge. In r²SCAN a larger supercell changed 13 of 77 migration volumes by over 10% and 0.5 Å³, with a median of 19% among those. Ten of them were among the 32 in oxides, and two among the five in Ge.", "definitions": "Strain and stress are positive in tension. The conventional cell's a lies along x and its b in the plane of x and y, and tensors are listed as xx, yy, zz, yz, xz and xy. The elastic dipole is minus the formation energy's slope in the strain, with the atoms' chemical potentials fixed. The relaxation volume is that energy's slope in the pressure, where 1 Å³ is 6.24 meV/GPa. It's the crystal's change of volume at a fixed number of sites. An atom's listed neighbours are only its nearest, and may leave out bonds that are over about a tenth longer. A charged defect's values depend on where its electrons go, and have the Fermi level tied to the valence band's top unless they name the conduction band. Where a strain splits either edge, dipoles and slopes take its mean. The barrier is the saddle's energy over the lowest form's, which needn't lie beside it, and leaves out the defect's formation. The migration dipole is the saddle's less the mean over the lowest form's orientations, and a positive migration volume means that pressure raises the barrier. Under biaxial strain the crystal is a film on the named plane with a free face, and under uniaxial stress a bar along the named direction with free sides, both by linear elasticity. Slopes are for the printed orientation under each equivalent plane or direction. The series takes at each sign the one that lowers the energy most, as if the defect could turn, and does so for the form and the saddle separately, so it gives the easiest copy of this hop, which needn't be enough for long-range travel. The barrier's slopes hold only while a strain splits the lowest form's orientations by less than kT.", "notes": ["Another saddle on the path lay within 0.15 eV of this one, and could become the highest under strain.", "This charge needn't be the stable one at a given Fermi level.", "In r²SCAN the correction for the charge's images gives +5 Å³ of the relaxation volume of the lowest form, which is less sure for that."], "host_crystal": {"space_group": "Fm-3m", "a_b_c_Å": {"r²SCAN": [5.438, 5.438, 5.438], "HSE06": [5.468, 5.468, 5.468], "PBEsol": [5.42, 5.42, 5.42]}, "volume_per_atom_Å3": {"r²SCAN": 13.4, "HSE06": 13.62, "PBEsol": 13.27}, "bulk_modulus_GPa": {"r²SCAN": 89, "HSE06": 83, "PBEsol": 86}, "elastic_constants_in_r²SCAN_GPa": {"C11": 172, "C12": 48, "C44": 35}, "band_gap_eV": {"r²SCAN": 8.03, "HSE06": 9.34, "PBEsol": 7.24}, "gap_under_pressure_meV_per_GPa": {"r²SCAN": 67.1, "HSE06": 76.0, "PBEsol": 67.5}}, "lowest_form": {"charge": 2, "net_spin_μB": 0, "structure_in_r²SCAN": {"point_group_within_0.1_Å": "-43m", "in_words": "One Mg lies between the sites, with 4 F at 2.03 to 2.04 Å, 4 F at 2.25 to 2.30 Å and 5 Ca at 2.93 to 2.95 Å. The host's other largest moves are F by 0.33 Å, F by 0.32 Å and F by 0.32 Å.", "nearest_atoms_Å": ["Mg 0.00 0.00 0.00", "F -1.16 1.18 1.18", "F 1.18 -1.16 1.19", "F -1.18 -1.18 -1.18", "F 1.18 1.19 -1.16", "F 1.31 -1.29 -1.29", "F -1.31 -1.30 1.31", "F -1.31 1.31 -1.31", "F 1.33 1.33 1.33", "Ca 0.00 0.01 -2.93", "Ca 0.00 -2.93 0.01", "Ca 2.94 0.02 0.02", "Ca -2.94 0.01 0.00", "Ca 0.01 0.02 2.95"]}, "Bader_charges_and_volumes_in_r²SCAN": "Mg +1.78 e and 4.6 Å³; the perfect host's Ca +1.69 e and 11.3 Å³; the perfect host's F -0.85 e and 14.4 Å³", "elastic_dipole_eV": {"r²SCAN": [8.9, 8.9, 8.9, 0.0, 0.0, 0.0], "HSE06": [9.8, 9.8, 9.8, 0.8, 0.8, 0.8], "PBEsol": [8.9, 8.9, 8.9, 0.0, 0.0, 0.0]}, "relaxation_volume_Å3": {"r²SCAN": 15.9, "HSE06": 18.9, "PBEsol": 16.5}, "relaxation_volume_with_the_Fermi_level_at_the_conduction_band_Å3": {"r²SCAN": 37.4, "HSE06": 43.2, "PBEsol": 38.2}}, "saddle": {"charge": 2, "net_spin_μB": 0, "structure_in_r²SCAN": {"point_group_within_0.1_Å": "1", "in_words": "One Mg lies between the sites, with 4 F at 1.85 to 1.93 Å. One F lies between the sites, with 1 Mg at 1.85 Å, 1 Ca at 2.26 Å and 2 Ca at 2.50 to 2.51 Å. A site of F, which in the perfect crystal has 4 neighbours at a mean 2.35 Å, is empty, with 1 Ca at 2.43 Å, 2 Ca at 2.71 to 2.72 Å and 1 Ca at 2.96 Å from its middle. The host's other largest moves are F by 1.02 Å, F by 0.65 Å, Ca by 0.62 Å and Ca by 0.43 Å.", "nearest_atoms_Å": ["F 0.64 -0.24 0.65", "Mg -0.66 -0.14 -0.67", "F -0.13 2.09 -0.09", "F -2.32 0.34 0.00", "F 0.01 0.40 -2.31", "F -0.38 -2.02 -0.38", "Ca 1.47 1.69 1.48", "Ca -1.42 -1.13 1.77", "Ca 1.78 -1.11 -1.41", "Ca -1.64 2.18 -1.64"]}, "Bader_charges_and_volumes_in_r²SCAN": "Mg +1.76 e and 4.7 Å³; F -0.86 e and 12.7 Å³", "elastic_dipole_eV": {"r²SCAN": [17.4, 13.7, 17.3, -2.9, -1.5, -2.3], "HSE06": [17.4, 13.9, 17.4, -3.0, -1.7, -2.3], "PBEsol": [17.2, 14.1, 17.1, -2.8, -1.7, -2.2]}, "relaxation_volume_Å3": {"r²SCAN": 28.9, "HSE06": 31.1, "PBEsol": 29.9}, "relaxation_volume_with_the_Fermi_level_at_the_conduction_band_Å3": {"r²SCAN": 50.4, "HSE06": 55.5, "PBEsol": 51.5}}, "hop": {"largest_moves_between_its_ends": "Mg by (0.8, 1.1, 0.9) Å, F by (0.8, -0.7, 0.8) Å and F by (-0.1, -1.1, -0.1) Å", "barrier_eV": {"r²SCAN": 2.14, "HSE06": 1.98, "PBEsol": 2.06}, "migration_dipole_eV": {"r²SCAN": [8.5, 4.9, 8.4, -2.9, -1.5, -2.3], "HSE06": [7.6, 4.1, 7.6, -3.0, -1.7, -2.3], "PBEsol": [8.3, 5.2, 8.2, -2.8, -1.7, -2.2]}, "migration_volume_Å3": {"r²SCAN": 13.0, "HSE06": 12.3, "PBEsol": 13.4}, "slopes_of_the_barrier": {"meV_per_%_of_biaxial_strain": {"(0 0 1)": {"r²SCAN": -87, "HSE06": -77, "PBEsol": -89}, "(0 1 0)": {"r²SCAN": -142, "HSE06": -131, "PBEsol": -136}, "(1 0 0)": {"r²SCAN": -85, "HSE06": -78, "PBEsol": -87}}, "meV_per_%_of_strain_under_uniaxial_stress": {"[1 1 0]": {"r²SCAN": 11, "HSE06": 14, "PBEsol": 9}, "[1 -1 0]": {"r²SCAN": -57, "HSE06": -54, "PBEsol": -55}, "[1 0 -1]": {"r²SCAN": -60, "HSE06": -60, "PBEsol": -60}, "[0 1 1]": {"r²SCAN": 20, "HSE06": 24, "PBEsol": 20}, "[1 0 1]": {"r²SCAN": -15, "HSE06": -8, "PBEsol": -10}, "[0 1 -1]": {"r²SCAN": -65, "HSE06": -64, "PBEsol": -65}}}, "classical_rates_with_an_assumed_prefactor_of_1e13_per_s": {"at_400_°C": {"log10_of_hops_per_s": {"r²SCAN": -3.1, "HSE06": -1.8, "PBEsol": -2.4}, "factor_at_1_GPa_of_pressure": {"r²SCAN": 0.25, "HSE06": 0.27, "PBEsol": 0.24}, "range_of_the_methods_in_decades": 1.2}}}, "agreement_of_the_methods": "Each of the defect's volumes and slopes has 3 methods. Of the 14 that aren't close to zero, they agree on every sign, and their range is a median 10% of the largest size.", "series_in_r²SCAN": {"hydrostatic_pressure": {"volume_change_%": [-1.5, 0.0, 1.5], "pressure_GPa": [1.39, 0.0, -1.29], "lowest_form": {"mean_distance_from_Mg_to_its_7_nearest_F_Å": [2.135, 2.133, 2.105]}, "saddle": {"mean_distance_from_Mg_to_its_4_nearest_F_Å": [1.871, 1.87, 1.871]}, "barrier_eV": [2.258, 2.145, 2.042]}, "biaxial_strain_on_(0 0 1)_unless_another_is_named": {"strain_%": [-2.0, -1.0, 0.0, 1.0, 2.0], "stress_GPa": [-4.1, -1.99, 0.0, 1.87, 3.64], "volume_change_per_unit_strain": 1.44, "lowest_form": {"mean_distance_from_Mg_to_its_7_nearest_F_Å": [2.138, 2.135, 2.133, 2.103, 2.111]}, "saddle": {"plane": ["(1 0 0)", "(1 0 0)", null, "(0 1 0)", "(0 1 0)"], "mean_distance_from_Mg_to_its_4_nearest_F_Å": [1.87, 1.871, 1.87, 1.867, 1.863]}, "barrier_eV": [2.269, 2.218, 2.145, 2.003, 1.865]}, "uniaxial_stress_along_[1 1 0]_unless_another_is_named": {"strain_%": [-1.0, 0.0, 1.0], "stress_GPa": [-1.04, 0.0, 1.02], "volume_change_per_unit_strain": 0.38, "lowest_form": {"mean_distance_from_Mg_to_its_7_nearest_F_Å": [2.141, 2.133, 2.1]}, "saddle": {"direction": ["[0 1 1]", null, "[0 1 -1]"], "mean_distance_from_Mg_to_its_4_nearest_F_Å": [1.871, 1.87, 1.871]}, "barrier_eV": [2.122, 2.145, 2.085]}}, "run_times": ["r²SCAN relaxation and search for lower states of the perfect supercell, in the DFT code (120 atoms): 142 s on 8 vCPUs (AMD EPYC).", "r²SCAN relaxation and search for lower states, in the DFT code (121 atoms): 391 s on 8 vCPUs (Intel Xeon).", "r²SCAN relaxations and searches for lower states under strain of the perfect supercell, in the DFT code, 7 runs (120 atoms): 169 to 493 s each on 8 vCPUs (AMD EPYC).", "r²SCAN relaxations and searches for lower states under strain, in the DFT code (121 atoms): 1,085 s on 8 vCPUs (Intel Xeon).", "r²SCAN saddle search and search for lower states, in the DFT code (121 atoms): 1,421 s on 8 vCPUs (Intel Xeon).", "r²SCAN saddle searches and searches for lower states under strain, in the DFT code (121 atoms): 2,654 s on 8 vCPUs (Intel Xeon).", "HSE06 relaxation and search for lower states of the perfect supercell, in the DFT code (120 atoms): 22 s on one H200.", "HSE06 relaxation and search for lower states, in the DFT code (121 atoms): 23 s on one H100.", "HSE06 saddle search and search for lower states, in the DFT code (121 atoms): 28 s on one H100.", "PBEsol relaxation and search for lower states of the perfect supercell, in the DFT code (120 atoms): 75 s on 8 vCPUs (AMD EPYC).", "PBEsol relaxation and search for lower states, in the DFT code (121 atoms): 293 s on 8 vCPUs (Intel Xeon).", "PBEsol saddle search and search for lower states, in the DFT code (121 atoms): 113 s on 8 vCPUs (AMD EPYC)."]}